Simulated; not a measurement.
{"formula": "KSrNpO4", "space_group": "I4mm", "property": "Mössbauer parameters", "of": {"nucleus": "237Np"}, "method": {"name": "r²SCAN", "program": "dft", "known_error": "In our tests its isomer shifts missed 6 measured ones by 6 mm/s on average, of a range of 92."}, "notes": ["The parameters are for atoms at rest. They are calculated with harder PAW data than usual. Velocities are for the γ ray of 59.54 keV. They are calculated without the U, on the structure and in the magnetic order that r²SCAN+U gave. The coupling is eQVzz, for the ground level's tabulated quadrupole moment Q of +3886 mb (Stone, IAEA, INDC(NDS)-0833, 2021).", "The isomer shift is against NpAl₂, from the density at the nucleus by a straight line that is fitted to the measured shifts of 6 sites. So few sites, of which only one is in a metal, make the known error itself unsure. The one of Np(VI) was missed by 16 mm/s when it was left out of the fit. We haven't compared this nucleus's calculated couplings with measured ones.", "Spin–orbit coupling is left out, which can move the gradients at and beside Np. In our tests it moved some heavy elements' by next to nothing, and Bi's in Bi₂Se₃ by over half.", "The gradients are those of the magnetic state, whose order, uneven filling of the orbitals or slight distortion can give a site a gradient or an asymmetry that the structure's symmetry forbids.", "The remaining notes are on the crystal's structure and ground state.", "The ground state's moments on neptunium are the spins alone, without the orbital moments that spin–orbit coupling brings. The real moments on neptunium, and their order, may be quite different, or they may vanish.", "With spin–orbit coupling a gap in r²SCAN+U is usually too narrow, so it needn't be nearer the real one than the gap without.", "r²SCAN+U can choose the wrong magnetic order, or give one to a crystal that really has none."], "caution": "The crystal's structure or ground state is in some doubt; see the notes after the results.", "structure": {"cell": {"a": 4.393, "c": 12.597}, "sites": [["K", "2a", 0, 0, 0], ["Sr", "2a", 0, 0, 0.2873], ["Np", "2a", 0, 0, 0.6423], ["O", "2a", 0, 0, 0.4819], ["O", "2a", 0, 0, 0.801], ["O", "4b", 0, 0.5, 0.158]], "relaxed_in": "r²SCAN+U (U = 1 eV on Np)", "starting_structure": "a calculated one from the Alexandria database"}, "values": {"sites": {"Np": {"isomer_shift_mm_per_s": -38, "quadrupole_coupling_mm_per_s": null}}}, "ground_state": {"method": "r²SCAN+U", "program": "dft", "energy_above_hull_meV_per_atom": 52, "magnetic_order": "antiferromagnetic"}, "notes_on_the_results": {"notes": ["At Np the calculation gives a quadrupole coupling eQVzz of +34.08 mm/s, from Vzz = +17.4 towards a neighbouring O and η = 0.26, with Vzz in 10²¹ V/m².", "No quadrupole coupling is given as a value, since the f shell may be partly filled, and this calculation can't be relied on for which of its orbitals are filled.", "No hyperfine field is given, since at Np it usually comes mostly from the 5f electrons' orbital moment, which needs spin–orbit coupling.", "The remaining notes are on the crystal's structure and ground state.", "An order of the f orbitals strains the crystal by up to 0.2% and shifts atoms by up to 0.09 Å, which is averaged out in the structure that is given.", "The electrons with a U may settle in several states, and this is the lowest that a search found in this cell."]}, "run_times": {"this_property": ["r²SCAN single point (14 atoms, 36 k-points, spin-polarised): 69 s on 4 vCPUs (Intel Xeon).", "r²SCAN single point (14 atoms, 144 k-points, spin-polarised): 56 s on 16 vCPUs (Intel Xeon).", "r²SCAN single point with electric field gradients (14 atoms, 144 k-points, spin-polarised, 800 eV cutoff): 43 s on 16 vCPUs (AMD EPYC).", "Together these used 31 vCPU-minutes."]}}